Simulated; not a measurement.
{"material": "amorphous Ga₃₀Ge₂₅Se₃₃Te₁₂", "nominal_atomic_percent": {"Ga": 30.0, "Ge": 25.0, "Se": 33.0, "Te": 12.0}, "how_its_cells_were_made": "A learned potential (a NEP) cooled 6 melts of about 100 atoms (starting temperature 1200 K) at 0.7 K/ps, under 0.3 GPa, and another, PET-MAD, annealed them. VASP, in r²SCAN+rVV10 without spin, then relaxed each glass's atoms and volume at 0 K. The melts were cooled under a load, which was chosen to bring six trial glasses near their measured densities. So fast a quench leaves more disorder than a real glass has, and the composition may really crystallise or unmix.", "cell": "Number 6 of 6. One cell's values scatter about the glass's.", "atoms_in_the_cell": {"Ga": 30, "Ge": 25, "Se": 33, "Te": 12}, "structure": {"method": "A learned potential's quench, last relaxed in r²SCAN+rVV10 by our DFT code.", "cubic_cell_side_angstrom": 13.845, "positions_angstrom": {"Ga": [[11.21, 7.04, 1.56], [11.83, 9.52, 8.98], [5.04, 2.35, 7.42], [3.8, 12.62, 2.04], [9.01, 3.06, 7.64], [8.47, 1.43, 11.09], [8.02, 9.01, 9.76], [11.7, 10.21, 13.17], [9.66, 6.91, 7.11], [0.35, 9.35, 1.21], [12.12, 4.5, 4.21], [12.41, 3.59, 0.57], [12.89, 2.19, 6.66], [3.31, 8.31, 3.22], [1.51, 11.75, 13.05], [10.19, 13.58, 5.76], [7.94, 12.21, 3.46], [2.57, 0.05, 5.82], [2.96, 5.04, 8.88], [8.29, 4.5, 5.13], [13.72, 2.74, 10.52], [7.43, 0.05, 7.64], [9.32, 11.67, 11.88], [4.58, 4.12, 2.04], [8.34, 8.38, 3.25], [13.24, 5.86, 7.79], [1.3, 13.38, 9.7], [5.4, 11.15, 11.9], [13.68, 1.01, 3.34], [3.73, 8.57, 8.95]], "Ge": [[5.73, 6.8, 13.71], [6.05, 1.26, 11.15], [6.1, 8.21, 8.55], [2.24, 8.39, 6.86], [10.08, 12.37, 2.03], [9.2, 0.66, 0.88], [7.3, 6.55, 1.88], [6.7, 0.58, 0.73], [5.41, 0.51, 8.95], [5.57, 5.59, 11.44], [3.63, 12.74, 9.01], [6.73, 5.99, 9.22], [2.15, 1.96, 0.29], [10.41, 5.96, 10.94], [3.03, 13.53, 13.76], [3.6, 10.64, 10.28], [9.07, 5.23, 8.83], [4.11, 10.11, 1.73], [5.28, 13.46, 12.79], [2.46, 3.92, 12.53], [6.25, 9.12, 6.23], [9.98, 3.13, 0.27], [10.55, 2.09, 6.01], [4.94, 3.24, 12.14], [12.22, 12.52, 7.09]], "Se": [[5.11, 4.78, 7.76], [13.38, 0.46, 11.01], [1.2, 11.03, 10.77], [12.62, 8.01, 13.59], [1.67, 5.8, 6.99], [13.53, 1.45, 0.95], [9.72, 9.28, 7.9], [3.14, 2.32, 6.0], [10.68, 8.77, 3.08], [7.14, 2.11, 6.18], [2.98, 2.47, 2.51], [8.91, 7.84, 11.63], [6.74, 10.14, 3.35], [11.86, 6.4, 5.84], [0.22, 3.08, 4.72], [6.17, 5.18, 3.55], [9.99, 0.09, 12.47], [7.91, 7.35, 5.44], [2.41, 9.54, 13.76], [4.23, 7.72, 5.39], [13.29, 11.6, 0.59], [0.36, 0.18, 7.26], [11.54, 11.1, 10.89], [13.37, 10.49, 7.41], [9.44, 10.54, 0.16], [9.24, 3.59, 11.86], [12.51, 3.64, 8.58], [10.33, 2.98, 3.76], [8.31, 12.17, 6.08], [9.35, 5.58, 0.92], [9.42, 0.89, 8.92], [13.0, 5.43, 2.15], [7.46, 11.38, 10.43]], "Te": [[6.46, 3.22, 0.44], [2.45, 2.7, 10.01], [13.37, 4.62, 12.26], [5.85, 0.09, 3.17], [3.15, 6.74, 10.86], [3.82, 11.81, 6.6], [12.09, 12.76, 4.17], [1.64, 12.89, 3.61], [0.76, 8.71, 3.64], [3.41, 6.31, 1.12], [12.92, 7.38, 9.88], [6.06, 9.47, 13.83]]}}, "density": {"method": "The volume that VASP's r²SCAN+rVV10 gave after the learned potential's quench.", "known_error": "It was about 4% under the measured density in 32 chalcogenide glasses and films.", "g_per_cm3": 5.03}, "thermal_conductivity": {"method": "Calculated by the harmonic theory of Allen and Feldman, in r²SCAN+rVV10 without spin, by our plane-wave PAW DFT code. That relaxed the cell's atoms again at its volume, to 0.003 eV/Å, and found its force constants by perturbation theory, at 420 eV and Γ. They were interpolated to 4×4×4 wavevectors. The long-ranged forces of the Born charges are left out in this cell, where the filled and empty levels at that k-point, which may be a defect's, lie within 0.5 eV, and the levels there are smeared by 0.05 eV. A mode's diffusivity sums its couplings to the others by the heat flux, and we gave that sum's delta function a Gaussian's standard deviation of 0.47 meV, which is four spacings of the lower half of the modes. The modes have Bose–Einstein statistics, and the structure is frozen at every temperature. Anharmonicity, the long free paths of sound waves, any electrons' heat and a film's interfaces are left out.", "known_error": "It usually reads low, and it failed its check on changes. For about 35 chalcogenide glasses and films at room temperature, it gave a median of about 0.75 of the measured value, and 0.6 to 1.15 for eight in ten. Most bulk selenides read about 0.7, as did Ge₂Sb₂Te₅, the best-measured film, while one laboratory's films and two Te-rich glasses mostly read high. It followed the changes among bulk Ge–Ga–Se glasses, but among like tellurides it did worse than assuming none. Other temperatures are unchecked, and many such glasses soften or crystallise below 600 K.", "at_300_k_w_per_m_k": 0.222, "along_x_y_and_z_at_300_k_w_per_m_k": [0.217, 0.227, 0.221], "by_temperature_w_per_m_k": {"100 K": 0.193, "150 K": 0.209, "200 K": 0.216, "250 K": 0.22, "300 K": 0.222, "400 K": 0.224, "500 K": 0.225, "600 K": 0.225}}, "run_times": ["r²SCAN+rVV10 relaxation, perturbation theory and Allen–Feldman sums in our DFT code (100 atoms): 2,872 s on 16 vCPUs (AMD EPYC)."]}